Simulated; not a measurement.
{"formula": "Fe2PaTiO6", "space_group": "P1", "property": "band gap", "method": {"name": "HSE06, without phonons or spin–orbit coupling, but for the values that name the coupling", "program": "dft", "known_error": "In our tests on 44 magnetic insulators of 3d metals, HSE06 missed the measured gap, mostly an edge of absorption, by 0.7 eV on average, and was usually too wide."}, "notes": ["The least direct gap is taken within one spin.", "HSE06 can hold up moments and open a false gap in a compound that is really a metal, as many with one d electron or a mixed valence are.", "That is with the moments along c, and is only an estimate, since a magnet's band edges may be other states in the two methods.", "Coordinates of k are in the reciprocal axes of the conventional cell.", "The remaining notes are on the crystal's structure and ground state.", "Few compounds of Pa have been made, so a missing competing phase is likelier than usual.", "r²SCAN+U can choose the wrong magnetic order, or give one to a crystal that really has none."], "caution": "The crystal's structure or ground state is in some doubt; see the notes after the results.", "values": {"band_gap_eV": 2.14, "gap_type": "indirect, but nearly direct", "valence_top_at": "zone-boundary point k = (0, 0.5, 0)", "conduction_bottom_at": "zone-boundary point k = (0.5, 0, 0)", "least_direct_gap_eV": 2.17, "least_direct_gap_at": "zone-boundary point k = (0, 0.5, 0)", "band_gap_with_spin_orbit_eV": 2.08, "sizes_of_the_largest_moments_within_atomic_spheres_μB": {"Fe": 3.41, "Ti": 0.67}}, "structure": {"cell": {"a": 5.322, "b": 5.423, "c": 5.726, "alpha": 61.8, "beta": 90.29, "gamma": 60.83}, "sites": [["Fe", "1a", 0, 0, 0], ["Fe", "1a", 0.4961, 0.0158, 0.4967], ["Pa", "1a", 0.2893, 0.4339, 0.8775], ["Ti", "1a", 0.7887, 0.4319, 0.3824], ["O", "1a", 0.0897, 0.2377, 0.1835], ["O", "1a", 0.1736, 0.225, 0.6765], ["O", "1a", 0.4181, 0.5324, 0.1839], ["O", "1a", 0.5875, 0.5382, 0.6677], ["O", "1a", 0.7028, 0.9157, 0.1722], ["O", "1a", 0.8795, 0.9389, 0.6661]], "relaxed_in": "r²SCAN+U (U = 2.5 eV on Fe and 1.4 eV on Ti)", "starting_structure": "a calculated one from the Alexandria database"}, "ground_state": {"method": "r²SCAN+U", "program": "dft", "energy_above_hull_meV_per_atom": 115, "band_gap_eV": 1.01, "band_gap_with_spin_orbit_eV": 0.94, "magnetic_order": "ferrimagnetic"}, "notes_on_the_results": {"notes": ["Both edges belong to the majority spin.", "The gap with spin–orbit coupling is HSE06's, less the 0.06 eV that the coupling takes from the gap in r²SCAN+U on this structure.", "The remaining notes are on the crystal's structure and ground state.", "The lowest calculated mixture of competing phases rests on the fitted energy of Fe, with which that metal's compounds are usually off by 0.1 eV for each of its atoms, and seldom by over 0.3. Alloys and other metal-rich compounds of Fe are left out in r²SCAN+U, and one of them might lower the mixture."]}, "run_times": {"this_property": ["HSE06 single point with band energies (10 atoms, 60 k-points, bands at 6 k-points, spin-polarised): 6.7 min on 16 vCPUs (Intel Xeon)."]}}